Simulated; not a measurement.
{"formula": "Na3ScCr2S6", "space_group": "C2/m", "property": "electric field gradients and quadrupole couplings", "method": {"name": "r²SCAN", "program": "dft", "known_error": "In our tests on 74 crystals, none a known magnet or with a U, 83 quadrupole couplings lay typically 10% from the measured ones, but small ones can be far off, and in four salts with nearly degenerate d orbitals Fe's Mössbauer splittings were mostly 1.6 to 3 times too large."}, "notes": ["The gradients are for atoms at rest. Vzz is the tensor's principal value of largest size. A coupling is the size of eQVzz/h, for the isotope's tabulated quadrupole moment Q (Stone, IAEA, INDC(NDS)-0833, 2021). A site's number counts its element's sites in the structure's order.", "The gradients are those of the magnetic state, whose order, uneven filling of the orbitals or slight distortion can give a site a gradient or an asymmetry that the structure's symmetry forbids. Where it makes a site's atoms differ, the largest is given. An NQR line leaves out the hyperfine field of that order, which would split it.", "The remaining notes are on the crystal's structure and ground state.", "r²SCAN can choose the wrong magnetic order, or give one to a crystal that really has none."], "caution": "Some of these results are doubtful; see the notes after them.", "values": {"sites": {"Na1": {"Vzz_1e21_V_per_m2": -0.73, "asymmetry": 0.13, "Vzz_axis": "at 16° to its shortest bond (to S)", "isotope": "23Na", "quadrupole_coupling_size_MHz": 1.83, "highest_NQR_line_MHz": 0.92}, "Na2": {"Vzz_1e21_V_per_m2": -0.53, "asymmetry": 0.47, "Vzz_axis": "at 41° to its shortest bond (to S)", "isotope": "23Na", "quadrupole_coupling_size_MHz": 1.33, "highest_NQR_line_MHz": 0.688}, "Sc": {"Vzz_1e21_V_per_m2": 0.83, "asymmetry": 0.11, "isotope": "45Sc", "quadrupole_coupling_size_MHz": 4.41, "highest_NQR_line_MHz": 0.943}, "Cr": {"Vzz_1e21_V_per_m2": -0.057, "asymmetry": 0.86, "isotope": "53Cr", "quadrupole_coupling_size_MHz": 0.208, "highest_NQR_line_MHz": 0.116}, "S1": {"Vzz_1e21_V_per_m2": -4.58, "asymmetry": 0.33, "isotope": "33S", "quadrupole_coupling_size_MHz": 7.68, "highest_NQR_line_MHz": 3.91}, "S2": {"Vzz_1e21_V_per_m2": -4.67, "asymmetry": 0.35, "isotope": "33S", "quadrupole_coupling_size_MHz": 7.84, "highest_NQR_line_MHz": 4.0}}}, "structure": {"cell": {"a": 6.28, "b": 10.877, "c": 6.856, "beta": 107.83}, "sites": [["Na", "2a", 0, 0, 0], ["Na", "4g", 0, 0.336, 0], ["Sc", "2d", 0, 0.5, 0.5], ["Cr", "4h", 0, 0.1669, 0.5], ["S", "4i", 0.2208, 0, 0.7073], ["S", "8j", 0.2434, 0.3258, 0.707]], "relaxed_in": "r²SCAN", "starting_structure": "a calculated one from the Alexandria database"}, "ground_state": {"method": "r²SCAN", "program": "dft", "energy_above_hull_meV_per_atom": 16, "magnetic_order": "antiferromagnetic", "kind_of_order_is_decided_in_this_method": false}, "notes_on_the_results": {"notes": ["Where the asymmetry is near 1, Vzz's sign and axis say little.", "The remaining notes are on the crystal's structure and ground state.", "The magnetic order is undecided, since the lowest states are too close to rank with confidence.", "The gap depends on the order: in r²SCAN and on the same k-points, another state, with a net moment of 6.0 μB per formula unit, has a gap that is 0.12 eV narrower.", "Without a U, the gap in r²SCAN of a compound with moments on an open d shell can be several times too narrow."]}, "run_times": {"this_property": ["r²SCAN single point with electric field gradients (24 atoms, 96 k-points, spin-polarised): 24 s on 16 vCPUs (Intel Xeon)."]}}